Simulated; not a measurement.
{"formula": "MnPtSbO6", "space_group": "C2/c", "property": "magnetic ordering temperature, exchange couplings and magnons", "method": {"name": "r²SCAN+U (U = 1.7 eV on Mn) fit to collinear orders' energies, with a classical Monte Carlo", "program": "The DFT code and UppASD 6.0.2", "known_error": "On oxides and fluorides with a U it was mostly too low, and came within a quarter of the measured ordering temperature for 7 of 9 in our first test but only 1 of 11 in a second, where it gave 0.1 to 2 times the measured one, and it was far too high for a ferromagnetic iodide."}, "notes": ["The couplings are from the energies of collinear orders, with the relaxed crystal held. 19 runs were made, in cells of up to 72 atoms. The k-meshes have 54 to 108 points.", "The Curie–Weiss temperature is much rougher than an ordering temperature, and can have the wrong sign where couplings compete.", "A coupling's neighbours are the number of such pairs that an atom of its first site has, on average.", "With the same couplings, quantum spins S would have mean-field and Curie–Weiss temperatures (S + 1)/S times as large as these classical ones.", "With a U the couplings and magnons may still be too strong. Classical spins order too low, which can hide that in the temperature.", "The values leave out spin–orbit coupling.", "The remaining notes are on the crystal's structure and ground state.", "In our tests on oxides, the gap in r²SCAN with a U missed measured ones by 0.5 eV on average, and was about as often too wide as too narrow.", "r²SCAN+U can choose the wrong magnetic order, or give one to a crystal that really has none.", "With a U, an order of the d orbitals can distort a crystal far more than it really does."], "caution": "The crystal's structure or ground state is in some doubt; see the notes after the results.", "values": {"curie_temperature_K": 81, "mean_field_temperature_K": 100, "curie_weiss_temperature_K": 100, "model_keeps_the_order": true, "magnon_bandwidth_meV": 23, "spin_wave_stiffness_meV_Å2": 74, "exchange_stiffness_pJ_per_m": 1.2, "mean_spins_with_what_they_induce_μB": {"Mn": 4.0}, "chief_couplings": [{"pair": "Mn–Mn", "distance_Å": 4.37, "neighbours": 2, "J_meV": 3.44}, {"pair": "Mn–Mn", "distance_Å": 5.09, "neighbours": 2, "J_meV": 0.75}, {"pair": "Mn–Mn", "distance_Å": 5.24, "neighbours": 2, "J_meV": 0.48}, {"pair": "Mn–Mn", "distance_Å": 6.6, "neighbours": 4, "J_meV": 0.52}, {"pair": "Mn–Mn", "distance_Å": 6.62, "neighbours": 2, "J_meV": 1.51}, {"pair": "Mn–Mn", "distance_Å": 6.81, "neighbours": 4, "J_meV": 2.81}]}, "structure": {"cell": {"a": 5.242, "b": 8.72, "c": 8.745, "beta": 93.46}, "sites": [["Mn", "4a", 0, 0, 0], ["Pt", "4e", 0, 0.3287, 0.25], ["Sb", "4e", 0, 0.6634, 0.25], ["O", "8f", 0.1462, 0.4972, 0.1301], ["O", "8f", 0.1621, 0.1733, 0.6288], ["O", "8f", 0.1649, 0.1652, 0.1247]], "relaxed_in": "r²SCAN+U (U = 1.7 eV on Mn)", "starting_structure": "a calculated one from the Alexandria database"}, "ground_state": {"method": "r²SCAN+U", "program": "dft", "energy_above_hull_meV_per_atom": 86, "magnetic_order": "ferromagnetic"}, "notes_on_the_results": {"notes": ["They are fitted to E = −Σ J e·e over pairs of unit vectors, so a positive J favours parallel spins. There are 7 couplings, out to 6.8 Å, which take in those of longer bonds. Of the couplings, 1 is too small to tell from none, and taken as none. The fit misses the energies by 0.13 meV per spin, where those energies span 23 meV per spin. In this method it is a metal, whose couplings can reach much further than these cells show, so the fit is rougher than an insulator's.", "All of one atom's couplings add up to: Mn +25.7 meV.", "In the model this order is stable against every small turn, so no spiral, canting or other order lies lower.", "The magnons are from linear spin-wave theory without anisotropy. Their stiffness is the geometric mean of three principal values that run from 50 to 110 meV Å². The higher magnons would be broadened by the electrons' spin flips.", "The remaining notes are on the crystal's structure and ground state.", "The crystal's relaxation began in space group P-31c with 18 atoms in the primitive cell, and didn't keep that symmetry.", "Another structure of this formula, one built by analogy with a form of PtCrSbO₆, in space group Pc, lies 69 meV per atom below the crystal."]}, "run_times": {"this_property": ["r²SCAN+U single point, 19 runs (spin-polarised): from 38 s (36 atoms, 108 k-points) to 2.4 min (72 atoms, 56 k-points) on 16 vCPUs, summing to 27 min.", "UppASD, classical Heisenberg Monte Carlo temperature scan with the model's ground state and spin waves (4 spins and 32 couplings per cell, supercells of some thousands of spins): 14 s on 16 vCPUs (Intel Xeon).", "Together these used 7.4 vCPU-hours."]}}